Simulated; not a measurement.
{"formula": "CuN3", "space_group": "I4_1/amd", "property": "the electronic and static permittivities, Born charges and optical vibrations at Γ", "method": {"name": "the dielectric response, starting from the crystal as relaxed in r²SCAN", "program": "our DFT code", "run_in": "r²SCAN", "as_run": ["Our DFT code calculated the response to a field and the vibrations at Γ by perturbation theory in r²SCAN, for the relaxed crystal."], "by_quantity": ["birefringence: r²SCAN, of the electrons alone, at long wavelengths; in size", "refractive index: r²SCAN, of the electrons alone, at long wavelengths"], "in_general": "Perturbation theory gives the electronic permittivity and, except in most magnets, the Born charges. Where it can't take the ground state's functional, another stands in. Harmonic vibrations give the ions' part. Against measurements, r²SCAN's electronic permittivity was typically 5% off (HSE06's 2%), at worst 31% high or 66% low, and the top frequency 3%. Across 120 crystals, r²SCAN's static permittivity was typically 4% off below 20, and 21% above. Our DFT code gives the electrons' response and force constants. A repeat uses VASP. Our own scripts take slopes where runs give only forces or Berry phases, impose symmetry and sum rules, find the modes, and apply Gonze and Lee's formulas.", "caveats": ["In our tests r²SCAN's ε∞ was 7% above measurement in GaAs, but 29% in Cu₂O, whose band edge has d states."]}, "notes": ["Our DFT code calculated the response to a field and the vibrations at Γ by perturbation theory in r²SCAN, for the relaxed crystal."], "caution": "Some of these results are doubtful; see the notes after them.", "structure": {"origin_choice": 2, "cell": {"a": 8.355, "c": 5.779}, "sites": [["Cu", "8c", 0, 0, 0], ["N", "8d", 0, 0, 0.5], ["N", "16h", 0, 0.0562, 0.6864]], "relaxed_in": "r²SCAN", "starting_structure": "a measured one from the Crystallography Open Database"}, "values": {"electronic_permittivity": 5.46, "static_permittivity": null, "refractive_index": 2.336, "birefringence": 0.971, "lowest_optical_vibration_at_Γ_in_cm⁻¹": -119, "highest_vibration_at_Γ_without_the_longitudinal_shift_in_cm⁻¹": 2173, "highest_vibration_at_Γ_with_the_longitudinal_shift_in_cm⁻¹": 2245}, "notes_on_the_results": {"notes": ["Electronic permittivity ε∞, with the ions held: 3.87 in the plane of a and b and 8.63 along c, with a mean of 5.46. Well below the gap and above the vibrations, the mean gives a refractive index of 2.336, and the birefringence is 0.971, with the higher index for a field along c. In r²SCAN, whose gaps are usually too narrow, the least direct gap is only 1.38 eV, so the index and the figures that follow from it may be too large. In our tests r²SCAN's ε∞ was 7% above measurement in GaAs, but 29% in Cu₂O, whose band edge has d states.", "Born charges in e, as means over directions: Cu +0.95 (principal values −0.02, +1.22 and +1.65), N1 +1.66 (principal values −0.40, −0.22 and +5.58), N2 −1.30 (principal values −3.29, −0.48 and −0.13).", "The static permittivity is too unsure to count as a result. A vibration at Γ is imaginary, at 119i cm⁻¹, so in r²SCAN the crystal would distort, unless zero-point motion or heat holds it. The ions' response holds only at a minimum. Moving the atoms along the vibration at 119i cm⁻¹ would lower the space group to I-42d. From the electrons and the real vibrations alone, the static permittivity would be 4.77 in the plane of a and b and 11.4 along c, with a mean of 6.97.", "Optical vibrations at Γ, without the longitudinal shift, run from 119i to 2173 cm⁻¹, and number 45. Other imaginary ones lie at 92i and 73i cm⁻¹. The lowest one's kinetic energy is 79% N and 21% Cu, and the highest one's 100% N. With the field that a long polar wave brings, the highest frequency in any direction is 2245 cm⁻¹.", "By site, the lowest vibration's kinetic energy is 61% N2, 21% Cu and 18% N1."], "on_the_method": {"caveats": ["In r²SCAN, whose gaps are usually too narrow, the least direct gap is only 1.38 eV, so the index and the figures that follow from it may be too large.", "The static permittivity is too unsure to count as a result. A vibration at Γ is imaginary, at 119i cm⁻¹, so in r²SCAN the crystal would distort, unless zero-point motion or heat holds it.", "Other imaginary ones lie at 92i and 73i cm⁻¹."]}}, "run_times": {"this_calculation": ["Our DFT code, r²SCAN DFPT Γ-point phonons, permittivity and Born charges with their ground state (16 atoms, 108 k-points, 576-point k-mesh for the field's response in a reduced basis): 12 min on 16 vCPUs (Intel Xeon)."]}}